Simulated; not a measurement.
{"formula": "Ag2NiCr2S6", "space_group": "C2/m", "property": "band gap", "method": {"name": "HSE06, without phonons or spin–orbit coupling", "program": "dft", "known_error": "In our tests on 44 magnetic insulators of 3d metals, HSE06 missed the measured gap, mostly an edge of absorption, by 0.7 eV on average, and was usually too wide."}, "notes": ["Whether the gap is direct is judged in the zone of the magnetic cell, which is twice as large as the crystal's primitive cell and folds its bands.", "HSE06 can open a false gap in a magnetic chalcogenide, pnictide or intermetallic compound of V, Cr, Fe, Co or Ni that is really a metal, or make a real gap far too wide: in one of our tests three times the measured one.", "The remaining notes are on the crystal's structure and ground state.", "r²SCAN can choose the wrong magnetic order, or give one to a crystal that really has none."], "values": {"band_gap_eV": 1.13, "gap_type": "indirect", "least_direct_gap_eV": 1.28}, "structure": {"cell": {"a": 5.995, "b": 10.191, "c": 7.076, "beta": 95.77}, "sites": [["Ag", "4g", 0, 0.1499, 0], ["Ni", "2c", 0, 0, 0.5], ["Cr", "4h", 0, 0.3432, 0.5], ["S", "4i", 0.3356, 0, 0.6894], ["S", "8j", 0.1386, 0.1619, 0.3258]], "relaxed_in": "r²SCAN", "starting_structure": "a calculated one from the Alexandria database"}, "ground_state": {"method": "r²SCAN", "program": "dft", "energy_above_hull_meV_per_atom": 65, "band_gap_eV": 0.58, "magnetic_order": "antiferromagnetic"}, "run_times": {"this_property": ["HSE06 single point with band energies (22 atoms, 24 k-points, bands at 6 k-points, spin-polarised): 1.7 min on 16 vCPUs (AMD EPYC)."]}}